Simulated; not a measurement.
{"formula": "SrLaMnFeO6", "space_group": "Cm", "property": "electric field gradients and quadrupole couplings", "method": {"name": "r²SCAN+U (U = 1.7 eV on Mn and 2.5 eV on Fe)", "program": "dft", "known_error": "In our tests on 74 crystals, none a known magnet or with a U, 83 quadrupole couplings lay typically 10% from the measured ones, but small ones can be far off, and in four salts with nearly degenerate d orbitals Fe's Mössbauer splittings were mostly 1.6 to 3 times too large."}, "notes": ["The gradients are for atoms at rest. Vzz is the tensor's principal value of largest size. A coupling is the size of eQVzz/h, for the isotope's tabulated quadrupole moment Q (Stone, IAEA, INDC(NDS)-0833, 2021). A site's number counts its element's sites in the structure's order.", "The gradients are those of the magnetic state, whose order, uneven filling of the orbitals or slight distortion can give a site a gradient or an asymmetry that the structure's symmetry forbids. Where it makes a site's atoms differ, the largest is given. An NQR line leaves out the hyperfine field of that order, which would split it.", "The remaining notes are on the crystal's structure and ground state.", "In our tests on oxides, the gap in r²SCAN with a U missed measured ones by 0.5 eV on average, and was about as often too wide as too narrow.", "r²SCAN+U can choose the wrong magnetic order, or give one to a crystal that really has none."], "structure": {"cell": {"a": 9.467, "b": 5.462, "c": 5.504, "beta": 125.46}, "sites": [["Sr", "2a", 0, 0, 0], ["La", "2a", 0.4995, 0, 0.4949], ["Mn", "2a", 0.75, 0, 0.2492], ["Fe", "2a", 0.2496, 0, 0.7485], ["O", "2a", 0.5048, 0, 0.9472], ["O", "2a", 0.9948, 0, 0.5382], ["O", "4b", 0.2233, 0.2583, 0.4708], ["O", "4b", 0.2763, 0.2508, 0.0348]], "relaxed_in": "r²SCAN+U (U = 1.7 eV on Mn and 2.5 eV on Fe)", "starting_structure": "a calculated one from the Materials Project"}, "values": {"sites": {"Sr": {"Vzz_1e21_V_per_m2": -2.35, "asymmetry": 0.57, "isotope": "87Sr", "quadrupole_coupling_size_MHz": 17.4, "highest_NQR_line_MHz": 2.82}, "La": {"Vzz_1e21_V_per_m2": -4.79, "asymmetry": 0.68, "isotope": "139La", "quadrupole_coupling_size_MHz": 23.9, "highest_NQR_line_MHz": 4.86}, "Mn": {"Vzz_1e21_V_per_m2": 0.132, "asymmetry": 0.46, "Vzz_axis": "along b", "isotope": "55Mn", "quadrupole_coupling_size_MHz": 1.06, "highest_NQR_line_MHz": 0.305}, "Fe": {"Vzz_1e21_V_per_m2": 0.39, "asymmetry": 0.38}, "O1": {"Vzz_1e21_V_per_m2": 7.76, "asymmetry": 0.27, "isotope": "17O", "quadrupole_coupling_size_MHz": 4.8, "highest_NQR_line_MHz": 1.42}, "O2": {"Vzz_1e21_V_per_m2": 8.26, "asymmetry": 0.42, "isotope": "17O", "quadrupole_coupling_size_MHz": 5.12, "highest_NQR_line_MHz": 1.49}, "O3": {"Vzz_1e21_V_per_m2": 8.02, "asymmetry": 0.32, "isotope": "17O", "quadrupole_coupling_size_MHz": 4.96, "highest_NQR_line_MHz": 1.46}, "O4": {"Vzz_1e21_V_per_m2": 8.03, "asymmetry": 0.33, "isotope": "17O", "quadrupole_coupling_size_MHz": 4.97, "highest_NQR_line_MHz": 1.46}}}, "ground_state": {"method": "r²SCAN+U", "program": "dft", "energy_above_hull_meV_per_atom": 0, "magnetic_order": "ferromagnetic"}, "notes_on_the_results": {"notes": ["By Löwdin's projections, Mn's d orbitals hold 4.98 electrons, and dxy + dx²−y² − (dxz + dyz)/2 − dz² is −0.01, with z along the axis of Vzz. These counts move charge from anions to cations, so they compare only between sites with like neighbours, and to about 0.03 electron. A positive imbalance makes Vzz more positive, but uneven p orbitals, which aren't counted, often outweigh it.", "The remaining notes are on the crystal's structure and ground state.", "The crystal's relaxation began in space group Pc with 20 atoms in the primitive cell, and ended within 0.03 Å of the higher symmetry of space group Cm."]}, "run_times": {"this_property": ["r²SCAN+U single point with electric field gradients (20 atoms, 192 k-points, spin-polarised): 74 s on 16 vCPUs (AMD EPYC).", "r²SCAN+U single point (20 atoms, 192 k-points, spin-polarised): 75 s on 16 vCPUs (AMD EPYC).", "Together these used 40 vCPU-minutes."]}}